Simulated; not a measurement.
{"formula": "SrAg2Ga", "space_group": "Pnma", "property": "plasma frequency and Fermi velocity", "method": {"name": "r²SCAN", "program": "The DFT code and BoltzTraP2 26.3.1", "known_error": "In our tests on 28 metals, its plasma frequencies missed the measured ones by 13% in the median and were mostly too high, most of all in the magnets Fe and FeSn, at 1.7 and 2.6 times the measured."}, "notes": ["BoltzTraP2 interpolated the bands from 1782 irreducible k-points. The sums over the Fermi surface are at 300 K, without spin–orbit coupling. The plasma frequency is Drude's, unscreened. All electrons are taken to have one mean free path λ, which isn't calculated. Correlations that make electrons heavier are left out."], "caution": "The crystal's structure or ground state is in some doubt; see the notes after the results.", "structure": {"cell": {"a": 8.119, "b": 7.324, "c": 6.084}, "sites": [["Sr", "4c", 0.03, 0.25, 0.1402], ["Ag", "8d", 0.173, 0.057, 0.5902], ["Ga", "4c", 0.3699, 0.25, 0.8579]], "relaxed_in": "r²SCAN", "starting_structure": "a calculated one from the Alexandria database"}, "values": {"plasma_frequency_eV": 2.61, "rms_fermi_velocity_1e5_m_per_s": 4.21, "resistivity_times_mean_free_path_1e-16_ohm_m2": 34.3, "lowest_plasma_frequency_eV": 1.78, "highest_plasma_frequency_eV": 3.43, "resistivity_times_mean_free_path_along_best_axis_1e-16_ohm_m2": 21.7, "resistivity_times_mean_free_path_along_worst_axis_1e-16_ohm_m2": 59.4}, "ground_state": {"method": "r²SCAN", "program": "dft", "energy_above_hull_meV_per_atom": 49, "magnetic_order": "none"}, "notes_on_the_results": {"notes": ["The plasma frequency is 3.43 eV along b, 2.34 along c and 1.78 along a, with a root mean square of 2.61. On their own k-mesh, these sums have 0.33 states per eV and atom at the Fermi level.", "The resistivity times λ is 21.7 × 10⁻¹⁶ Ω m² along b, 40.9 along c and 59.4 along a, with a harmonic mean of 34.3.", "The remaining notes are on the crystal's structure and ground state.", "Learned potentials relaxed some other structures of this formula and put them higher, and DFT didn't calculate them, so one may still be lower."]}, "run_times": {"this_property": ["r²SCAN single point with band energies, 11 runs (16 atoms, 120 k-points): from 23 s (bands at 50 k-points) to 1.7 min (bands at 702 k-points) on 16 vCPUs (Intel Xeon), summing to 11 min.", "BoltzTraP2, band interpolation and Boltzmann transport, 5 runs (16 atoms, 8 bands): from 4 s (270 irreducible k-points) to 22 s (1,782 irreducible k-points) on 4 vCPUs (AMD EPYC), summing to 43 s.", "Together these used 2.9 vCPU-hours."]}}